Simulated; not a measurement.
{"material": "amorphous SiO₂/largely crystalline HfO₂ with an oxide layer of 75% Te and 25% Zr", "family": "dipole layers between amorphous silica and largely crystalline hafnia", "design": {"dopant": "Te", "codopant": "Zr", "share": 25}, "added_cations_1e14_per_cm2": {"Te": 5.44, "Zr": 1.81}, "method": "Learned potentials made this structure. NEP89 quenched the two films, and PET-MAD relaxed them, and then, with every mass set to 25 u, melted the middle of the stack at 5000 K, held it at 3200 K for 4.5 ps, cooled it to 1400 K in 9 ps and then to 100 K, and relaxed it. r²SCAN at 500 eV (PAW, Γ point, dipole correction) then relaxed it for up to 12 steps, towards 0.12 eV/Å. Atoms tagged 0 stayed where the potentials put them, and those tagged 2 moved as one body. The undoped stacks' and crystalline oxides' values were calculated beforehand in the DFT code, with the same PAW files. A threshold shift is the vacuum step of a blank, which is the same stack with a layer of HfO₂, less this stack's.", "check_against_measurements": "This method missed its check: for six elements, differences between mean shifts were 0.32 V off, where 0.25 was allowed and predicting no change gives 0.44. That supports a large change's direction, and not its size. The other quantities are unchecked. No measured shift was compared for Te. No measured shift was compared for Zr.", "limits": "There is no silicon channel, gate metal or fixed charge, and the layer was put at the interface by hand. The potentials have no explicit long-range electrostatics. PET-MAD's energies favour large dipoles more than r²SCAN's do, so it probably exaggerates differences between layers. The slab's free faces can set its gap. The melt's height is fixed by an assumed volume for each oxide, which the added thickness mostly repeats.", "note": "This is one small glass. Its step scatters from glass to glass by 0.6 to 1.2 V, depending on the layer, so only the mean of many is a prediction. A state's shares are as the DFT code divides it among the atoms, and another division would give other shares.", "zero_of_the_shifts": "The blank only adds HfO₂ to HfO₂, which should shift nothing, yet its vacuum step lies 0.26 ± 0.05 V from that of the stack with no layer, for an unknown cause. So the zero of these shifts is unsure by about that much, and those from the blank were mostly more negative than the measured ones.", "threshold_shift_of_all_cells_V": {"mean": -0.697, "standard_error": 0.067, "cells": 126, "mean_from_the_stack_with_no_layer": -0.439}, "r2SCAN": {"vacuum_step_hafnia_less_silica_eV": -0.462, "slab_gap_eV": 3.073, "highest_filled_state_shares": {"O": 0.78, "Si": 0.0, "Hf": 0.02, "Te": 0.19, "Zr": 0.01}, "lowest_empty_state_shares": {"O": 0.44, "Si": 0.01, "Hf": 0.03, "Te": 0.5, "Zr": 0.03}, "threshold_shift_V": -1.146, "largest_force_left_eV_per_angstrom": 0.081, "dopants": {"Te": {"effective_coordination_number": 2.99, "oxygen_bond_angstrom": 1.901, "share_of_its_oxygens_on_Si": 0.17, "share_of_its_oxygens_on_Hf": 0.56}, "Zr": {"effective_coordination_number": 6.04, "oxygen_bond_angstrom": 2.109, "share_of_its_oxygens_on_Si": 0.08, "share_of_its_oxygens_on_Hf": 0.69}}, "Si_O_Si_bridges": 46, "oxygens_on_one_Si": 4, "O_O_bonds": 0}, "structure_from_the_learned_potentials": {"cell_angstrom": [10.5, 10.5, 30.0], "elements": "O O O Si O Si O Si O O O Si Si O Si O Si O O Si O O O Si Si O O O Si Si O Si O Si O Si O Si O Si O O Si O Si O O O O Si O O O O O O O O O O Si O Si O Si O O O O O Si O Hf Hf O Hf O O O O O O Hf O Hf Hf O Hf O Hf O O O O O Hf Hf Hf O O Hf O Hf O O O O Hf Hf O O O Hf O O O Hf O O Hf O O O Hf O O O O O O Hf O Hf O O O Hf O O Hf O O Hf O O Te O O Te O Zr Te Te O Te O O Te O O O O O O O O O Zr", "tags": "111010011010001111101001000000111001010101100100101101010011110010001110222112122122121111221112111212121121212122121122212221212111212212121221111111111111111111111111", "positions_angstrom": [[2.85, 5.783, 10.079], [3.794, 2.062, 11.534], [4.877, 0.224, 10.01], [3.048, 6.274, 8.615], [5.638, 5.592, 9.754], [3.704, 4.766, 6.15], [3.866, 1.414, 7.66], [3.725, 0.52, 11.091], [2.389, 8.051, 12.043], [5.513, 8.206, 5.535], [7.951, 2.219, 12.789], [8.765, 9.824, 6.468], [5.03, 0.634, 8.477], [2.208, 0.648, 5.711], [3.72, 8.565, 12.816], [9.227, 0.057, 12.2], [5.621, 7.106, 9.147], [10.227, 8.151, 12.456], [8.31, 1.457, 10.078], [8.962, 6.721, 6.659], [5.049, 7.728, 12.439], [8.94, 5.704, 7.939], [10.147, 10.12, 5.623], [2.097, 4.983, 11.214], [7.987, 1.631, 8.454], [7.657, 6.452, 5.688], [0.04, 3.918, 9.096], [5.44, 9.821, 7.586], [5.764, 9.775, 5.978], [8.961, 4.293, 8.735], [5.85, 8.312, 16.941], [9.044, 9.133, 12.965], [0.506, 1.224, 9.399], [3.611, 1.467, 6.06], [2.461, 5.691, 5.547], [6.534, 7.628, 11.807], [8.666, 0.412, 7.658], [8.847, 1.524, 11.611], [1.766, 6.825, 7.794], [1.15, 10.174, 9.342], [6.324, 6.992, 7.732], [7.976, 4.377, 10.066], [4.303, 3.379, 12.352], [6.371, 1.542, 8.527], [6.106, 6.777, 6.127], [3.461, 8.344, 14.405], [8.414, 3.063, 7.805], [5.112, 5.533, 5.724], [2.449, 0.032, 10.232], [1.471, 6.856, 6.185], [6.394, 8.037, 10.223], [0.667, 8.758, 10.111], [4.819, 0.511, 5.383], [3.23, 4.628, 12.325], [8.879, 8.308, 7.064], [5.747, 3.816, 11.663], [3.632, 4.993, 7.77], [3.628, 3.132, 5.737], [0.874, 6.084, 11.468], [10.139, 2.499, 11.485], [0.914, 7.763, 11.434], [7.58, 8.568, 12.569], [1.202, 9.896, 6.13], [1.726, 8.403, 5.65], [6.619, 4.906, 10.83], [1.096, 9.805, 7.734], [4.09, 7.516, 8.813], [7.354, 10.024, 5.651], [9.205, 9.229, 14.594], [1.78, 3.478, 10.702], [0.501, 2.706, 10.121], [10.402, 6.494, 5.917], [4.131, 9.412, 24.183], [9.387, 9.407, 24.195], [5.277, 0.659, 24.617], [3.081, 9.424, 20.472], [1.77, 4.27, 20.947], [0.351, 2.407, 22.798], [1.703, 0.524, 20.955], [5.603, 5.911, 22.798], [5.273, 4.162, 24.612], [4.304, 7.683, 20.65], [4.127, 5.909, 24.182], [8.133, 2.408, 22.612], [5.72, 0.593, 19.386], [1.468, 0.659, 23.08], [7.006, 4.09, 20.724], [0.391, 7.748, 19.108], [9.846, 5.905, 18.947], [8.359, 5.922, 20.435], [0.354, 9.409, 22.8], [8.129, 5.911, 22.611], [4.906, 2.462, 19.193], [9.569, 4.13, 20.743], [4.283, 4.354, 20.532], [1.463, 7.658, 23.076], [5.68, 4.368, 18.87], [3.294, 2.494, 20.518], [7.0, 7.653, 20.956], [2.837, 0.664, 24.556], [0.596, 0.606, 19.186], [0.03, 7.654, 24.61], [3.152, 6.012, 20.482], [5.273, 7.66, 24.613], [5.181, 0.242, 14.946], [7.012, 0.693, 21.047], [8.091, 0.66, 24.573], [5.776, 7.775, 19.165], [4.128, 2.409, 24.185], [6.861, 2.915, 15.177], [2.876, 5.906, 22.593], [1.755, 9.428, 18.93], [1.464, 4.157, 23.078], [2.882, 9.42, 22.595], [6.959, 6.086, 18.958], [5.608, 9.412, 22.803], [8.404, 2.449, 20.558], [0.099, 7.68, 16.825], [2.834, 4.16, 24.551], [9.385, 2.405, 24.195], [0.348, 5.906, 22.795], [9.511, 7.693, 20.636], [8.088, 7.66, 24.568], [6.719, 4.16, 23.094], [0.03, 4.156, 24.612], [7.477, 1.642, 18.9], [2.881, 2.407, 22.594], [3.093, 1.742, 16.298], [2.834, 7.661, 24.545], [9.59, 0.776, 20.6], [8.431, 9.462, 20.498], [2.815, 7.507, 16.861], [9.382, 5.905, 24.194], [1.455, 3.946, 17.139], [8.087, 4.158, 24.568], [8.137, 9.417, 22.612], [3.046, 5.381, 17.118], [0.034, 0.656, 24.615], [1.7, 7.639, 20.839], [6.723, 0.66, 23.097], [7.016, 9.411, 19.112], [5.607, 2.41, 22.804], [6.718, 7.66, 23.095], [4.424, 6.072, 18.621], [5.597, 0.774, 17.284], [1.827, 7.516, 15.265], [4.563, 4.061, 16.985], [1.894, 5.837, 18.829], [8.274, 2.302, 17.266], [4.215, 0.651, 20.793], [4.97, 2.19, 15.622], [8.804, 7.901, 16.055], [4.641, 9.703, 16.519], [2.318, 5.693, 15.178], [8.156, 3.696, 14.068], [0.536, 1.07, 17.057], [9.485, 3.188, 15.266], [1.354, 2.369, 15.99], [3.906, 10.113, 12.404], [9.766, 9.453, 18.874], [1.779, 2.378, 19.212], [7.058, 6.082, 11.88], [9.669, 2.686, 18.613], [4.448, 2.989, 13.894], [7.349, 3.866, 17.638], [8.723, 6.403, 15.043], [4.47, 9.479, 18.907], [0.547, 4.21, 19.281]]}, "structure_after_r2SCAN": {"cell_angstrom": [10.5, 10.5, 30.0], "elements": "O O O Si O Si O Si O O O Si Si O Si O Si O O Si O O O Si Si O O O Si Si O Si O Si O Si O Si O Si O O Si O Si O O O O Si O O O O O O O O O O Si O Si O Si O O O O O Si O Hf Hf O Hf O O O O O O Hf O Hf Hf O Hf O Hf O O O O O Hf Hf Hf O O Hf O Hf O O O O Hf Hf O O O Hf O O O Hf O O Hf O O O Hf O O O O O O Hf O Hf O O O Hf O O Hf O O Hf O O Te O O Te O Zr Te Te O Te O O Te O O O O O O O O O Zr", "tags": "111010011010001111101001000000111001010101100100101101010011110010001110222112122122121111221112111212121121212122121122212221212111212212121221111111111111111111111111", "positions_angstrom": [[2.84, 5.789, 10.071], [3.811, 2.093, 11.463], [4.877, 0.197, 9.998], [3.048, 6.274, 8.615], [5.64, 5.6, 9.741], [3.704, 4.766, 6.15], [3.866, 1.414, 7.66], [3.727, 0.543, 11.066], [2.391, 8.068, 12.007], [5.513, 8.206, 5.535], [7.94, 2.241, 12.736], [8.765, 9.824, 6.468], [5.03, 0.634, 8.477], [2.208, 0.648, 5.711], [3.72, 8.596, 12.776], [9.252, 0.069, 12.182], [5.62, 7.113, 9.143], [10.227, 8.163, 12.441], [8.327, 1.461, 10.063], [8.962, 6.721, 6.659], [5.048, 7.763, 12.394], [8.94, 5.704, 7.939], [10.147, 10.12, 5.623], [2.093, 4.992, 11.21], [7.987, 1.631, 8.454], [7.657, 6.452, 5.688], [0.04, 3.918, 9.096], [5.44, 9.821, 7.586], [5.764, 9.775, 5.978], [8.961, 4.293, 8.735], [5.828, 8.382, 16.799], [9.044, 9.149, 12.945], [0.511, 1.237, 9.378], [3.611, 1.467, 6.06], [2.461, 5.691, 5.547], [6.538, 7.658, 11.778], [8.666, 0.412, 7.658], [8.854, 1.53, 11.599], [1.766, 6.825, 7.794], [1.146, 10.185, 9.339], [6.324, 6.992, 7.732], [7.983, 4.387, 10.064], [4.309, 3.395, 12.312], [6.371, 1.542, 8.527], [6.106, 6.777, 6.127], [3.461, 8.39, 14.361], [8.414, 3.063, 7.805], [5.112, 5.533, 5.724], [2.448, 0.055, 10.214], [1.471, 6.856, 6.185], [6.406, 8.057, 10.192], [0.663, 8.772, 10.1], [4.819, 0.511, 5.383], [3.248, 4.652, 12.294], [8.879, 8.308, 7.064], [5.76, 3.836, 11.65], [3.632, 4.993, 7.77], [3.628, 3.132, 5.737], [0.875, 6.094, 11.468], [10.157, 2.491, 11.482], [0.911, 7.775, 11.422], [7.58, 8.606, 12.528], [1.202, 9.896, 6.13], [1.726, 8.403, 5.65], [6.625, 4.924, 10.819], [1.096, 9.805, 7.734], [4.09, 7.516, 8.813], [7.354, 10.024, 5.651], [9.176, 9.236, 14.568], [1.78, 3.489, 10.697], [0.507, 2.709, 10.117], [10.402, 6.494, 5.917], [4.166, 9.501, 24.064], [9.423, 9.496, 24.076], [5.312, 0.748, 24.498], [3.104, 9.502, 20.36], [1.805, 4.351, 20.83], [0.386, 2.496, 22.679], [1.739, 0.621, 20.825], [5.638, 6.0, 22.679], [5.309, 4.251, 24.493], [4.335, 7.753, 20.546], [4.162, 5.998, 24.063], [8.168, 2.497, 22.493], [5.736, 0.666, 19.284], [1.504, 0.748, 22.961], [7.037, 4.166, 20.592], [0.411, 7.832, 19.0], [9.869, 5.986, 18.838], [8.395, 6.007, 20.32], [0.389, 9.498, 22.681], [8.164, 6.0, 22.492], [4.936, 2.538, 19.087], [9.607, 4.21, 20.634], [4.318, 4.437, 20.419], [1.498, 7.747, 22.957], [5.703, 4.447, 18.768], [3.316, 2.57, 20.404], [7.035, 7.741, 20.83], [2.872, 0.753, 24.437], [0.626, 0.685, 19.067], [0.066, 7.743, 24.491], [3.179, 6.087, 20.373], [5.308, 7.749, 24.494], [5.181, 0.298, 14.871], [7.046, 0.773, 20.925], [8.127, 0.749, 24.454], [5.797, 7.844, 19.06], [4.163, 2.498, 24.066], [6.844, 2.998, 15.061], [2.911, 5.995, 22.474], [1.78, 9.516, 18.807], [1.5, 4.246, 22.959], [2.917, 9.509, 22.476], [6.989, 6.162, 18.847], [5.644, 9.501, 22.684], [8.43, 2.538, 20.454], [0.07, 7.723, 16.714], [2.869, 4.25, 24.432], [9.42, 2.494, 24.076], [0.384, 5.995, 22.676], [9.542, 7.781, 20.518], [8.123, 7.749, 24.449], [6.754, 4.249, 22.975], [0.065, 4.245, 24.494], [7.511, 1.691, 18.783], [2.916, 2.496, 22.475], [3.068, 1.817, 16.166], [2.869, 7.75, 24.426], [9.622, 0.872, 20.466], [8.453, 9.552, 20.372], [2.759, 7.566, 16.787], [9.418, 5.994, 24.075], [1.465, 4.02, 17.003], [8.122, 4.248, 24.449], [8.172, 9.506, 22.493], [3.063, 5.447, 17.013], [0.07, 0.746, 24.496], [1.731, 7.721, 20.71], [6.758, 0.75, 22.978], [7.037, 9.481, 18.986], [5.643, 2.499, 22.685], [6.753, 7.75, 22.976], [4.448, 6.149, 18.499], [5.581, 0.831, 17.193], [1.823, 7.555, 15.177], [4.566, 4.118, 16.888], [1.919, 5.889, 18.715], [8.298, 2.363, 17.185], [4.241, 0.73, 20.688], [4.976, 2.266, 15.589], [8.772, 7.895, 15.994], [4.626, 9.777, 16.421], [2.362, 5.757, 15.06], [8.142, 3.752, 13.973], [0.524, 1.185, 16.943], [9.491, 3.265, 15.131], [1.345, 2.455, 15.859], [3.886, 10.149, 12.384], [9.789, 9.535, 18.752], [1.806, 2.464, 19.089], [7.062, 6.114, 11.851], [9.676, 2.794, 18.492], [4.423, 2.998, 13.843], [7.348, 3.91, 17.519], [8.721, 6.433, 14.942], [4.492, 9.55, 18.809], [0.574, 4.289, 19.171]]}, "run_times": ["melt and quench of 2 cells with the learned potential PET-MAD, 64 runs (168 atoms): 2,189 to 7,628 s each on 4 vCPUs (AMD EPYC, Intel Xeon).", "r²SCAN relaxation, 128 runs (168 atoms): 124 to 956 s each on 16 vCPUs (AMD EPYC, Intel Xeon).", "HSE06 single point, 3 runs (168 atoms): 392 to 545 s each on 16 vCPUs (AMD EPYC)."]}